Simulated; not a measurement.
{"step": "CH3CH(CH3)NHCCH* → CH3CH(CH3)NCCH* + H*", "face": "CoSi(100)", "about": "Part of a network of reactions for the thermal atomic layer deposition of CoSi on itself. The slab was cut from the crystal at rev-vdW-DF2's lattice (a = 4.419 Å), and is 7.5 Å thick, with its lowest 50% of atoms held and Co and Si outermost. In rev-vdW-DF2 it had the lowest surface energy, by only 1 to 3%, of 29 endings of 6 low-index faces that aren't polar, each in its smallest cell, at chemical potentials midway between those of the film's equilibria with its two neighbouring solids. In rev-vdW-DF2's tests of this slab with Cl, CO and an adatom, a finer k-mesh than the energies' moved an energy of adsorption by up to 0.008 eV (0.5%), a wider cell (where the site was the same) by 0.005 eV (0.3%), and more held layers by 0.01 eV (0.7%), where the percentages are of those energies' mean size. The clean slab has no moment in rev-vdW-DF2, but r²SCAN+rVV10 has a magnetic state that is 20 meV an atom lower, which isn't used.", "method": "Plane-wave PAW DFT in our DFT code. rev-vdW-DF2 made the structures and vibrations, from starts that learned potentials proposed, and r²SCAN+rVV10, optB88-vdW and RPBE are single points on those structures. optB88-vdW is close kin to rev-vdW-DF2, so their agreement shows little, and RPBE has no dispersion, so it binds large fragments too weakly. A star marks what is adsorbed. Each fragment is alone in its cell on a clean face, where a film that grows is crowded and rough. Energies are electronic, with no zero-point energy unless they say so. The slab is Co48Si48, with its lowest 48 atoms held, in a cell of 1.17 nm² by 27.5 Å, with a dipole correction. Its k-mesh is 2×2 shifted for structures and 3×3 for energies, which are extrapolated from a Gaussian smearing of 0.2 eV. Each energy had a search for lower electronic states. rev-vdW-DF2's also tested for a magnet, and the other methods have spin only where it found one. Wavenumbers are with the slab held still, so by the reduced mass the stretch of a bond to one of its atoms is too low, by up to about half where that atom is much the lighter. Reactants and products are each at their lowest found, and apart, from runs that aren't among those timed here. Free molecules and solids were relaxed in rev-vdW-DF2 too, in cells and meshes of their own, and each method has one cutoff for them and the slab. Atoms count as bonded within 1.22 times the sum of their covalent radii plus 0.1 Å, and hollows of different stacking aren't told apart.", "search": "The learned potential PET-MAD began 18 scans and 40 guesses with the bonds half made, and refined the lowest, which it also tried at 24 other places. Another learned potential climbed from 32 copies of the lowest tops. DFT tried 3 of the lowest paths, and a lower one may exist. Moves between sites and conformers are taken to be faster than the step. One calculator jumped between all these structures, which is the likely cause of any warning on its trajectory's energy.", "known_errors": ["Against 15 barriers of small molecules on Ru, Rh, Ir and NiAl, derived from measurements (three are those of functionals that match molecular beams, one of them RPBE), the mean absolute error was 0.41 eV (46% of the mean size) in rev-vdW-DF2, 0.50 (55%) in r²SCAN+rVV10, 0.35 (39%) in optB88-vdW and 0.16 (18%) in RPBE. On average rev-vdW-DF2 put the 7 from the gas 0.56 eV (77%) too low, the 5 splittings on the surface 0.29 eV (31%) too low and the 3 recombinations 0.28 eV (22%) too high. In rev-vdW-DF2, 29 differences between them of over 0.2 eV (0.87 on average) were 58% off, and 86% had the right sign. So rev-vdW-DF2 missed our pass mark (0.2 eV and 25%, with differences under 50% off and 85% right in sign). RPBE met it. Trends between faces are barely tested. No measured case had a halogen, a precursor or a large ligand, or was on Mo or a silicide.", "A random 162 steps were searched again on PET-MAD alone, about three times as hard and from another seed. In rev-vdW-DF2 its top was over 0.1 eV lower (about 14% of a typical barrier) in 24, and that much higher in 11. Only 10 of the lower ones were converged saddles that lead to the products, and those were at most 0.5 eV lower.", "As a test of the program alone, VASP made r²SCAN+rVV10 single points on the same structures for 1099 steps of smaller fragments without spin. Its barriers differed from our DFT code's by a mean 0.004 eV (0.6% of their mean size), and by at most 0.03."], "outcome": "The top is a saddle that was converged on DFT's forces, with a negative curvature along its mode. DFT relaxations from its two sides gave the structures before and after it. Those could stop at 0.05 eV/Å, so either may be a shelf and no true minimum.", "top_above_the_reactants_eV": {"rev-vdW-DF2": 0.85, "r²SCAN+rVV10": 1.0, "optB88-vdW": 0.86, "RPBE": 1.06, "range": "0.21 eV, 22% of their mean size (0.15 eV without RPBE)"}, "top_above_the_free_molecule_eV": {"rev-vdW-DF2": -2.03, "r²SCAN+rVV10": -2.15, "optB88-vdW": -1.97, "RPBE": -0.83, "range": "1.32 eV, 76% of their mean size (0.18 eV without RPBE)", "signs": "agree"}, "reaction_energy_eV": {"rev-vdW-DF2": 0.03, "r²SCAN+rVV10": 0.01, "optB88-vdW": 0.07, "RPBE": 0.42, "range": "0.41 eV, 309% of their mean size (0.06 eV without RPBE)", "signs": "too near zero to tell"}, "rates": {"about": "By transition-state theory, at kT/h over the highest in free energy of the top and the two sides, with no tunnelling, diffusion or count of equivalent paths. Where two fragments meet, a constant is per site, and is to be multiplied by both coverages. The adsorbate's atoms vibrate harmonically on a rigid slab, with imaginary modes and those under 50 cm⁻¹ raised to that, which understates the entropy of what is loosely bound.", "°C": [200, 300, 400], "forward": {"rev-vdW-DF2_zero_point_change_to_the_top_eV": -0.23, "rev-vdW-DF2_prefactor_over_the_top_at_300_°C_per_s": "6.0e+12", "log10_rate_constant_per_s": {"rev-vdW-DF2": [6.2, 7.4, 8.3], "r²SCAN+rVV10": [4.6, 6.1, 7.1], "optB88-vdW": [6.0, 7.2, 8.1], "RPBE": [3.9, 5.5, 6.7], "range": [2.3, 1.9, 1.6], "range_without_RPBE": [1.6, 1.3, 1.2]}}, "backward": {"rev-vdW-DF2_zero_point_change_to_the_top_eV": -0.07, "rev-vdW-DF2_prefactor_over_the_top_at_300_°C_per_s": "1.7e+13", "log10_rate_constant_per_s": {"rev-vdW-DF2": [5.2, 6.6, 7.7], "r²SCAN+rVV10": [3.3, 5.1, 6.4], "optB88-vdW": [5.3, 6.8, 7.8], "RPBE": [7.0, 8.2, 9.0], "range": [3.7, 3.1, 2.6], "range_without_RPBE": [2.0, 1.7, 1.4]}}, "from_the_gas": {"about": "Of an ideal gas that is trapped at every collision, and then either leaves or takes this step, on 15 sites a nm².", "collisions_per_site_and_s_at_10_Pa": [8900.0, 8000.0, 7400.0], "log10_chance_per_collision": {"rev-vdW-DF2": [0.0, 0.0, 0.0], "r²SCAN+rVV10": [0.0, 0.0, 0.0], "optB88-vdW": [0.0, 0.0, 0.0], "RPBE": [0.0, 0.0, 0.0], "range": [0.0, 0.0, 0.0], "range_without_RPBE": [0.0, 0.0, 0.0]}}}, "in_rev-vdW-DF2": {"apart": {"CH3CH(CH3)NHCCH*": "C to 1 Co and 1 Si; C to 1 Co", "CH3CH(CH3)NCCH*": "C to 1 Co and 1 Si; C to 1 Co; N to 1 Si", "H*": "H to 1 Co and 1 Si"}, "along_the_path": {"before": {"eV_against_the_top_on_the_structures_mesh": -0.9, "parting_N4–H5_Å": 1.03, "bonded": "C to 1 Co and 1 Si; C to 1 Co"}, "top": {"eV_against_the_top_on_the_structures_mesh": 0.0, "parting_N4–H5_Å": 1.56, "bonded": "C to 1 Co and 1 Si; C to 1 Co; H to 1 Co"}, "after": {"eV_against_the_top_on_the_structures_mesh": -0.22, "parting_N4–H5_Å": 2.82, "bonded": "C to 1 Co and 1 Si; C to 1 Co; H to 1 Co and 1 Si"}}, "at_the_top": {"bonds_to_the_slab_Å": {"C1–Si(s)": [1.91], "C1–Co(s)": [2.03], "C3–Co(s)": [1.91], "H5–Co(s)": [1.72]}, "own_bonds_Å": {"C1–C3": 1.41, "C3–N4": 1.26, "N4–C6": 1.48, "C6–C8": 1.52, "C6–C12": 1.53}, "bader_charge_e": -0.84, "bader_charges_e": {"C1": -0.73, "C3": 0.51, "N4": -1.13, "C6": 0.35, "C8": 0.03, "C12": 0.02}, "work_function_eV": {"clean": 4.79, "with_it": 4.19}, "d_band_centre_of_the_bonded_atoms_when_clean_eV": -1.05, "largest_move_of_a_slab_atom_Å": 0.17, "wavenumbers_cm-1": "897i 37 56 73 144 188 230 247 272 343 375 388 443 504 578 674 680 751 780 882 900 926 956 1018 1072 1096 1118 1156 1281 1299 1347 1366 1426 1429 1441 1450 1714 2905 2929 2935 2995 3004 3011 3015 3026", "structure_Å": "C1 0.00 0.00 1.59; H2 -0.35 -0.78 2.28; C3 1.30 0.54 1.66; N4 2.19 1.21 2.25; H5 3.23 1.79 1.23; C6 2.02 1.95 3.51; H7 1.78 1.20 4.28; C8 3.34 2.63 3.87; H9 3.60 3.38 3.10; H10 3.26 3.14 4.84; H11 4.15 1.89 3.92; C12 0.86 2.95 3.42; H13 -0.07 2.46 3.10; H14 0.69 3.42 4.41; H15 1.09 3.75 2.70; Si(s) -1.06 0.65 0.14; Co(s) 1.21 -0.43 0.01; Co(s) 4.14 2.66 0.05"}}, "notes": ["No barrier was sought between the gas and its adsorbed state."], "run_times": ["a search for a fragment's poses with the learned potential PET-MAD (111 atoms): 1,267 s on 16 vCPUs (AMD EPYC).", "a search for a step's saddles with the learned potential PET-MAD (111 atoms): 1,426 s on 16 vCPUs (AMD EPYC).", "rev-vdW-DF2 search for a saddle and its ends in our DFT code, with the learned potential PET-MAD choosing the steps (111 atoms): 974 s on 16 vCPUs (AMD EPYC).", "rev-vdW-DF2 relaxation of a slab in our DFT code (96 atoms): 26 s on 16 vCPUs (AMD EPYC).", "rev-vdW-DF2 single point on a slab in our DFT code, with a search for lower electronic states, 3 runs (96 to 111 atoms): 41 to 657 s each on 16 vCPUs (AMD EPYC).", "r²SCAN+rVV10 single point on a slab in our DFT code, with a search for lower electronic states, 2 runs (96 to 111 atoms): 190 to 247 s each on 16 vCPUs (AMD EPYC).", "optB88-vdW single point on a slab in our DFT code, with a search for lower electronic states, 2 runs (96 to 111 atoms): 72 to 91 s each on 16 vCPUs (AMD EPYC, Intel Xeon).", "RPBE single point on a slab in our DFT code, with a search for lower electronic states, 2 runs (96 to 111 atoms): 64 to 256 s each on 16 vCPUs (AMD EPYC, Intel Xeon).", "searches for saddles and their ends with a learned potential, and not DFT (111 atoms): 8 s on one shared H100.", "rev-vdW-DF2 force constants of an adsorbate by finite differences in our DFT code, 3 runs (111 atoms): 500 to 661 s each on 16 vCPUs (AMD EPYC)."]}